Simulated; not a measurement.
{"formula": "Ba2ZnPuS5", "space_group": "Cmc2_1", "property": "magnetic ordering temperature, exchange couplings and magnons", "method": {"name": "r²SCAN linear response, with a classical Monte Carlo", "program": "The DFT code and UppASD 6.0.2", "known_error": "Our tests had too few crystals with such spins to give its error."}, "notes": ["These values belong to the calculated collinear order, which may well not be the real one, and another order would have others.", "The spins are turned slightly, with all the electrons free to relax, and the energy is mapped on E = −Σ J e·e over pairs of unit vectors, so a positive J favours parallel spins.", "The response is on a k-mesh of 81 points, with 192 empty bands and a smearing of 0.05 eV.", "The Curie–Weiss temperature is much rougher than an ordering temperature, and can have the wrong sign where couplings compete.", "With the same couplings, quantum spins S would have mean-field and Curie–Weiss temperatures (S + 1)/S times as large as these classical ones.", "The remaining notes are on the crystal's structure and ground state.", "A partly filled 5f shell has several states in r²SCAN, and a calculation can end in one that is up to 0.1 eV per atom above the lowest, with another gap and another ranking of the magnetic orders.", "r²SCAN puts the filled 5f levels of plutonium too high and the empty ones too low, so the real gap may be much wider than r²SCAN's.", "With spin–orbit coupling a gap in r²SCAN+rVV10 is usually too narrow, so it needn't be nearer the real one than the gap without.", "r²SCAN+rVV10 can choose the wrong magnetic order, or give one to a crystal that really has none."], "caution": "Some of these results are doubtful; see the notes after them.", "values": {"curie_temperature_K": null}, "structure": {"cell": {"a": 4.121, "b": 17.729, "c": 12.725}, "sites": [["Ba", "4a", 0, 0.1123, 0], ["Ba", "4a", 0, 0.1245, 0.3664], ["Zn", "4a", 0, 0.4444, 0.2545], ["Pu", "4a", 0, 0.2008, 0.6692], ["S", "4a", 0, 0.0482, 0.6584], ["S", "4a", 0, 0.2936, 0.031], ["S", "4a", 0, 0.3103, 0.311], ["S", "4a", 0, 0.3477, 0.6807], ["S", "4a", 0, 0.5016, 0.4128]], "relaxed_in": "r²SCAN+rVV10", "starting_structure": "a calculated one from the Alexandria database"}, "ground_state": {"method": "r²SCAN+rVV10", "program": "dft", "energy_above_hull_meV_per_atom": 5, "magnetic_order": "ferromagnetic"}, "notes_on_the_results": {"notes": ["Because of the f moments of Pu, none of the figures below is given as a value.", "In this calculation it is an insulator. Its spins are Pu 4.00 μB, with what they induce around them. Spin–orbit coupling is left out, and the functional describes the f moments of Pu badly, so what follows may be far from the truth.", "The chief couplings in meV, each with the first atom's number of such neighbours: Pu–Pu +2.98 (2 at 4.12 Å), +0.24 (4 at 6.91 Å), −0.26 (4 at 9.04 Å), −0.04 (4 at 9.10 Å).", "All of one atom's couplings add up to: Pu +6.11 meV. The model fades them out between 7 and 14 Å, and each sum is of the faded ones, though the chief couplings are given whole.", "Cooled in UppASD, the model ends in another collinear order, 0.12 meV per spin below this order. That gain is 3.7% of the cooled state's energy. In that state the Pu–Pu pairs at 9.10 Å that are parallel in this order have a mean cosine of −1.00, and the Pu–Pu pairs at 10.40 Å that are parallel in this order have a mean cosine of −1.00.", "In a classical Monte Carlo (UppASD) the cooled state orders at 5.8 K, against 25 K in mean field. That state isn't the collinear order that was calculated. In two directions or three the order has next to no stiffness against a slow twist, since its couplings are weak there, or cancel. The Monte Carlo's figure then rests on what little holds the order together, and on the shape of the sample that was simulated, so it isn't given as a value. Whether and where the real crystal orders would also depend on quantum fluctuations and on the anisotropy, which is left out. The Curie–Weiss temperature is +24 K for these classical spins.", "In our tests this response put near neighbours' couplings up to about 4 meV too far in favour of the order that it started from. With couplings as weak as these, that can decide whether the order is stable, and raise its temperature and its magnons' energies and speeds.", "The remaining notes are on the crystal's structure and ground state.", "The ground state's moments on plutonium are the spins alone, without the orbital moments that spin–orbit coupling brings. The real moments on plutonium, and their order, may be quite different, or they may vanish."]}, "run_times": {"this_property": ["r²SCAN single point (18 atoms, 40 k-points, spin-polarised, light settings): 1.8 min on 4 vCPUs (Intel Xeon).", "r²SCAN single point with exchange couplings (18 atoms, 81 k-points, spin-polarised): 6.5 min on 32 vCPUs (Intel Xeon).", "UppASD, classical Heisenberg Monte Carlo temperature scan with the model's ground state (2 spins and 52 couplings per cell, supercells of some thousands of spins): 53 s on 16 vCPUs (AMD EPYC).", "Together these used 3.8 vCPU-hours."]}}